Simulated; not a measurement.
{"material": "Fe(110) on Nb₂O₅(100) (B-type pentoxide structure)", "family": "metal films on oxides and halides", "design": {"metal": "Fe(110)", "substrate": "Nb2O5(100)"}, "interface": "Fe(110) on Nb₂O₅(100) (B-type pentoxide structure)", "metal_structure": "bcc", "model": "A clean film on a clean face, at 0 K. It is strained to a common cell with at least six of its atoms to a layer, and never to a smaller one or a multiple of that, even where the two lattices match, so it usually meets the face at many different sites. The work of adhesion is the work to part them, or twice the metal's surface energy if that is less. The contact angle follows from it by the Young–Dupré equation.", "method": "r²SCAN+rVV10 with PAW at 450 eV, in the DFT code. The learned potential PET-MAD searched for the face's reconstruction and the film's placing, and DFT relaxed the lowest that it found, with the ceramic's lower half held and the film's outer layers rigid. There is no dipole correction. Each material's crystal and surface energy, and an insulator's band edges, were calculated once beforehand, and aren't among this design's timed runs.", "check_against_measurements": {"summary": "The work of adhesion was compared with published wetting, mostly read at second hand (Harding 1970, Ogino 1973, Li 1992, Gladkikh 2015, and others). Nearly all is of liquid drops, whose works were divided by 0.78, the median ratio of the liquids' measured tensions to the calculated surface energies. On 46 pairs, changes were 0.73 J/m² off, against 0.84 for predicting none, but changes of substrate alone were no better than predicting none, and Fe, Co and Ni on silica came out about 1 J/m² too low. So the least change is supported only for a change of metal. A single contact angle, fitted to all pairs, does better, at 0.60. Pairs that reacted in the laboratory were left out, though some are allowed here, such as Ti on MgO. The angle was not scored, and the height and the barrier are unchecked. Three pairs that were found later, on Y₂O₃ and BaTiO₃, were missed by 0.4 to 0.6 J/m², and leave those figures nearly as they are. Only 16 of the listed crystals were compared, so the rest are unchecked, as are films of Sb, Bi and compounds.", "properties": {"work of adhesion": {"bar": "missed, with an error in a change of 0.73 J/m² where at most 0.45 was allowed, and 73% of signs right where 80% were needed", "least_change_taken_as_resolved": "0.8 J/m²"}}, "failed": {"a work of adhesion's change between two substrates": "an error in a change of 0.68 J/m², against a bar of 0.45 and 0.60 for predicting no change"}}, "warnings": ["A barrier below about 1 eV may be no barrier at all, since r²SCAN's Fermi level stops near its own conduction edge, which lies up to 0.8 eV below HSE06's.", "PET-MAD has no spin and distorts iron films, so this placing is little better than random. A defect left in the film can lower the work by about 0.25 J/m².", "The pair was screened for reactions by a potential with no spin, which can miss this metal's.", "There is no Hubbard U, and no spin unless the metal is a magnet, so electrons that pass to the oxide's cations are poorly described."], "work_of_adhesion_J_per_m2": 1.93, "work_to_part_J_per_m2": 1.93, "work_to_part_before_sides_relax_J_per_m2": 3.15, "work_to_part_by_PET_MAD_J_per_m2": 2.04, "given_back_as_sides_relax_J_per_m2": {"film": 0.1, "ceramic": 1.12}, "contact_angle_degrees": 109, "metal_surface_energy_J_per_m2": 2.84, "ceramic_surface_energy_mean_of_both_faces_J_per_m2": 1.17, "first_layer_above_highest_ceramic_atom_angstrom": 1.59, "first_layer_to_nearest_ceramic_atom": {"Fe–O": {"least_angstrom": 1.9, "mean_angstrom": 2.12, "film_atoms": 9, "film_atoms_near_the_least": 8, "near_means_within_angstrom": 0.35}, "Fe–Nb": {"least_angstrom": 2.45, "mean_angstrom": 2.93, "film_atoms": 9, "film_atoms_near_the_least": 2, "near_means_within_angstrom": 0.35}}, "in_the_top_angstrom_of_a_cell_of_the_bare_face": "4 O and 2 Nb", "area_angstrom2": 54.0, "film_principal_strains": [0.0425, -0.0008], "angle_as_laid_between_film_shortest_in_plane_bond_and_face_shortest_repeat_degrees": 29.7, "k_mesh": [5, 3, 1], "electron_barrier_with_HSE06_edges_eV": 0.69, "ceramic_HSE06_gap_on_its_mesh_eV": 4.18, "barrier_range_over_the_middle_atoms_eV": 0.61, "barrier_definition": "The bulk's HSE06 conduction edge, lined up on the electrostatic potential at the slab's middle atoms, less the slab's r²SCAN+rVV10 Fermi level. The range is the span of those atoms' line-ups. That span is between single sites of a thin, relaxed slab, and isn't the mean's error. In 173 test designs the innermost atoms alone moved the mean by at most about 0.25 eV.", "bulk_HSE06_and_r2SCAN_edges_seconds_on_16_CPUs": 34, "crystals": ["Nb₂O₅ is indexed in C2/c, with a = 12.775 Å, b = 4.868 Å, c = 5.549 Å, β = 105.1°, as DFT relaxed it. It started from the Crystallography Open Database's entry 1528678, which PET-MAD relaxed first."], "structure_relaxed_by_PET_MAD": {"cell_angstrom": [[4.868, 0.0, 0.0], [0.0, 11.097, 0.0], [0.0, 0.0, 29.449]], "elements": ["O", "O", "O", "O", "Nb", "Nb", "Nb", "Nb", "O", "O", "O", "O", "O", "O", "O", "O", "O", "O", "O", "O", "Nb", "Nb", "Nb", "Nb", "O", "O", "O", "O", "O", "O", "O", "O", "Nb", "Nb", "Nb", "Nb", "O", "O", "O", "O", "O", "O", "O", "O", "O", "O", "O", "O", "Nb", "Nb", "Nb", "Nb", "O", "O", "O", "O", "Fe", "Fe", "Fe", "Fe", "Fe", "Fe", "Fe", "Fe", "Fe", "Fe", "Fe", "Fe", "Fe", "Fe", "Fe", "Fe", "Fe", "Fe", "Fe", "Fe", "Fe", "Fe", "Fe", "Fe", "Fe", "Fe", "Fe", "Fe", "Fe", "Fe", "Fe", "Fe", "Fe", "Fe", "Fe", "Fe"], "positions_angstrom": [[4.707, 3.456, 5.5], [4.707, 9.005, 5.5], [0.163, 0.683, 5.501], [0.163, 6.231, 5.501], [1.08, 4.612, 6.29], [1.08, 10.16, 6.29], [3.786, 1.837, 6.291], [3.786, 7.386, 6.291], [2.322, 3.198, 6.31], [2.322, 8.746, 6.31], [2.548, 0.423, 6.31], [2.548, 5.971, 6.31], [4.365, 1.952, 8.089], [4.365, 7.501, 8.089], [0.503, 4.726, 8.088], [0.503, 10.275, 8.088], [2.157, 1.088, 9.42], [2.157, 6.636, 9.42], [2.711, 3.862, 9.42], [2.711, 9.411, 9.42], [3.686, 2.398, 9.815], [3.686, 7.946, 9.815], [1.182, 5.172, 9.814], [1.182, 10.72, 9.814], [4.518, 0.518, 10.628], [4.518, 6.066, 10.628], [0.35, 3.292, 10.628], [0.35, 8.84, 10.628], [2.795, 2.235, 11.735], [2.767, 7.779, 11.758], [2.085, 4.998, 11.712], [2.085, 10.55, 11.769], [3.644, 0.328, 12.487], [3.638, 5.897, 12.474], [1.246, 3.12, 12.495], [1.271, 8.668, 12.645], [4.578, 4.43, 12.955], [4.589, 9.979, 12.969], [0.318, 1.652, 12.934], [0.237, 7.197, 12.987], [1.886, 3.593, 14.291], [1.837, 9.042, 14.388], [3.072, 0.86, 14.284], [2.79, 6.259, 14.218], [0.18, 5.471, 16.097], [0.468, 11.169, 16.276], [4.65, 2.695, 16.257], [4.549, 8.248, 15.65], [1.285, 3.842, 16.042], [1.166, 9.357, 16.305], [3.576, 0.972, 16.072], [3.576, 6.692, 15.848], [2.217, 2.162, 16.67], [2.2, 7.552, 16.97], [2.73, 4.902, 16.914], [2.903, 10.28, 16.48], [5.252, 11.388, 18.24], [2.805, 10.398, 18.343], [5.552, 9.206, 18.798], [4.719, 13.87, 18.24], [2.313, 13.034, 18.527], [4.325, 16.356, 17.998], [6.656, 15.54, 18.567], [3.675, 18.882, 18.336], [6.026, 18.002, 18.538], [6.533, 11.406, 20.17], [4.239, 10.263, 20.169], [2.388, 8.754, 20.127], [5.958, 13.986, 20.198], [4.049, 12.565, 20.072], [5.357, 16.462, 20.155], [3.544, 14.927, 20.007], [4.858, 18.8, 20.304], [2.946, 17.344, 20.035], [4.993, 11.476, 21.93], [2.83, 10.243, 21.93], [5.534, 9.01, 21.93], [4.452, 13.942, 21.93], [2.289, 12.709, 21.93], [3.911, 16.408, 21.93], [6.616, 15.176, 21.93], [3.37, 18.875, 21.93], [6.075, 17.642, 21.93], [6.345, 10.86, 23.949], [4.182, 9.627, 23.949], [2.018, 8.394, 23.949], [5.804, 13.326, 23.949], [3.641, 12.093, 23.949], [5.264, 15.792, 23.949], [3.1, 14.559, 23.949], [4.723, 18.258, 23.949], [2.559, 17.025, 23.949]]}, "structure_relaxed_by_DFT": {"cell_angstrom": [[4.868, 0.0, 0.0], [0.0, 11.097, 0.0], [0.0, 0.0, 29.449]], "elements": ["O", "O", "O", "O", "Nb", "Nb", "Nb", "Nb", "O", "O", "O", "O", "O", "O", "O", "O", "O", "O", "O", "O", "Nb", "Nb", "Nb", "Nb", "O", "O", "O", "O", "O", "O", "O", "O", "Nb", "Nb", "Nb", "Nb", "O", "O", "O", "O", "O", "O", "O", "O", "O", "O", "O", "O", "Nb", "Nb", "Nb", "Nb", "O", "O", "O", "O", "Fe", "Fe", "Fe", "Fe", "Fe", "Fe", "Fe", "Fe", "Fe", "Fe", "Fe", "Fe", "Fe", "Fe", "Fe", "Fe", "Fe", "Fe", "Fe", "Fe", "Fe", "Fe", "Fe", "Fe", "Fe", "Fe", "Fe", "Fe", "Fe", "Fe", "Fe", "Fe", "Fe", "Fe", "Fe", "Fe"], "positions_angstrom": [[4.707, 3.456, 5.5], [4.707, 9.005, 5.5], [0.163, 0.683, 5.501], [0.163, 6.231, 5.501], [1.08, 4.612, 6.29], [1.08, 10.16, 6.29], [3.786, 1.837, 6.291], [3.786, 7.386, 6.291], [2.322, 3.198, 6.31], [2.322, 8.746, 6.31], [2.548, 0.423, 6.31], [2.548, 5.971, 6.31], [4.365, 1.952, 8.089], [4.365, 7.501, 8.089], [0.503, 4.726, 8.088], [0.503, 10.275, 8.088], [2.157, 1.088, 9.42], [2.157, 6.636, 9.42], [2.711, 3.862, 9.42], [2.711, 9.411, 9.42], [3.686, 2.398, 9.815], [3.686, 7.946, 9.815], [1.182, 5.172, 9.814], [1.182, 10.72, 9.814], [4.518, 0.518, 10.628], [4.518, 6.066, 10.628], [0.35, 3.292, 10.628], [0.35, 8.84, 10.628], [2.791, 2.236, 11.699], [2.774, 7.772, 11.732], [2.094, 4.997, 11.697], [2.084, 10.543, 11.734], [3.626, 0.34, 12.491], [3.639, 5.915, 12.496], [1.264, 3.134, 12.508], [1.292, 8.687, 12.65], [4.612, 4.45, 12.963], [4.61, 10.012, 12.962], [0.29, 1.678, 12.942], [0.223, 7.219, 12.996], [1.98, 3.579, 14.237], [1.917, 9.084, 14.322], [2.936, 0.919, 14.185], [2.782, 6.29, 14.197], [0.233, 5.74, 15.809], [0.371, 11.451, 16.253], [4.629, 2.99, 16.228], [4.532, 8.539, 15.497], [1.261, 4.162, 15.895], [1.125, 9.64, 16.274], [3.563, 1.284, 15.928], [3.621, 6.98, 15.74], [2.191, 2.377, 16.684], [2.249, 7.82, 16.838], [2.681, 5.11, 16.852], [2.83, 10.606, 16.481], [5.13, 11.699, 18.37], [2.933, 10.556, 18.403], [5.618, 9.317, 18.678], [4.652, 14.21, 18.293], [2.457, 13.01, 18.51], [4.057, 16.67, 18.37], [6.715, 15.558, 18.561], [3.494, 19.158, 18.467], [6.103, 18.041, 18.364], [6.473, 11.176, 20.439], [4.273, 9.947, 20.47], [2.164, 8.68, 20.462], [5.923, 13.639, 20.397], [3.79, 12.388, 20.408], [5.358, 16.105, 20.416], [3.25, 14.839, 20.403], [4.84, 18.543, 20.43], [2.667, 17.323, 20.394], [5.116, 11.776, 22.404], [2.952, 10.543, 22.404], [5.657, 9.31, 22.404], [4.575, 14.242, 22.404], [2.412, 13.009, 22.404], [4.034, 16.708, 22.404], [6.739, 15.475, 22.404], [3.493, 19.174, 22.404], [6.198, 17.941, 22.404], [6.468, 11.159, 24.423], [4.305, 9.926, 24.423], [2.141, 8.693, 24.423], [5.927, 13.625, 24.423], [3.764, 12.392, 24.423], [5.386, 16.091, 24.423], [3.223, 14.858, 24.423], [4.846, 18.557, 24.423], [2.682, 17.324, 24.423]]}, "run_times": ["search of a film's placings with PET-MAD (92 atoms): 67 s on 16 vCPUs (Intel Xeon).", "r²SCAN+rVV10 relaxation of a slab, 5 runs (36 to 92 atoms): 55 to 2,302 s each on 16 vCPUs (AMD EPYC, Intel Xeon).", "r²SCAN+rVV10 levels of a slab (92 atoms): 170 s on 16 vCPUs (AMD EPYC)."]}